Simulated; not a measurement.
{"formula": "LiPbSmCl6", "space_group": "P-31c", "property": "orbital make-up of the electronic states", "method": {"name": "r²SCAN+rVV10, with Löwdin's projections of the states", "program": "our DFT code", "known_error": "In our tests on 61 crystals, our DFT code and VASP agreed within 0.05 eV on a centre and 1 point on a share nine times in ten, but another choice of orbitals often changes a share by 10 to 60% of itself, and typically moves a centre by 0.1 eV, or by 0.3 for an early metal's d and 0.7 for a metal's p."}, "notes": ["Our DFT code projects the states on free atoms' orbitals, made orthogonal by Löwdin's method, and our own script averages over energy, so counts and shares are approximate.", "A shell's centre is the mean energy of the middle 80% of its filled states, over all its element's atoms, and its marks are the means around their 10% and 90% points. Its count includes its share of the bonds, so a formally empty shell has one too.", "Energies are from the valence-band top, and states are counted down to −17 eV. A shell may have gaps between its marks, so its centre is a mean and needn't be a level. Weight in a distant band can pull a mark far out, and the centre too.", "The shares of the highest filled and the lowest empty state are means over any states that are degenerate with them. Those within 0.3 eV can differ, since a flatter band nearby can outweigh that state.", "The rest of the states lies in shells that aren't named, such as most elements' outer s, or in no orbital, as between the atoms. Most metals' empty p shells aren't projected on, so their neighbours' counts and shares take in part of that weight.", "The d shell of Sm is wide enough to take in part of the neighbours' states, so its weight in the filled states can be too high.", "These states are calculated without spin–orbit coupling, which would split Pb 6p.", "The remaining notes are on the crystal's structure and ground state.", "Sm is calculated as trivalent, with its 4f electrons held in the core, so their moment and levels are left out. Its PAW file is pslibrary's, regenerated with an added f projector that was set by agreement with VASP.", "Sm's empty 4f level may really lie below the conduction band, and narrow the gap.", "The gap in r²SCAN+rVV10 is usually too narrow, unless a real 4f level lies inside it.", "With spin–orbit coupling a gap in r²SCAN+rVV10 is usually too narrow, so it needn't be nearer the real one than the gap without.", "The ground state's values with spin–orbit coupling are our DFT code's without it, plus the changes that VASP finds in r²SCAN, since our DFT code can't add it with our PAW files that hold 4f electrons in the core."], "caution": "The crystal's structure or ground state is in some doubt; see the notes after the results.", "structure": {"cell": {"a": 6.722, "c": 12.423}, "sites": [["Li", "2c", "1/3", "2/3", 0.25], ["Pb", "2b", 0, 0, 0], ["Sm", "2d", "2/3", "1/3", 0.25], ["Cl", "12i", 0.0153, 0.3638, 0.1301]], "relaxed_in": "r²SCAN+rVV10", "starting_structure": "a calculated one from the Alexandria database"}, "values": {"filled_shells": {"Pb 6s": {"electrons_per_atom": 2.0, "centre_eV": -5.83, "lower_mark_eV": -7.3, "upper_mark_eV": -0.4}, "Pb 6p": {"electrons_per_atom": 1.2, "centre_eV": null, "lower_mark_eV": null, "upper_mark_eV": -1.8}, "Sm 5d": {"electrons_per_atom": 1.6, "centre_eV": null, "lower_mark_eV": null, "upper_mark_eV": -1.3}, "Cl 3p": {"electrons_per_atom": 5.5, "centre_eV": -1.78, "lower_mark_eV": -3.0, "upper_mark_eV": -0.8}}, "shares_within_0.3_eV_of_the_valence_band_top_percent": {"Cl 3p": 78, "Pb 6s": 19, "Sm 5d": 1, "the rest": 2}, "shares_within_0.3_eV_of_the_conduction_band_bottom_percent": {"Sm 5d": 46, "Pb 6p": 40, "Cl 3p": 5, "the rest": 8}, "shares_of_the_highest_filled_state_percent": {"Cl 3p": 79, "Pb 6s": 20, "the rest": 1}, "shares_of_the_lowest_empty_state_percent": {"Sm 5d": 48, "Pb 6p": 42, "Cl 3p": 3, "the rest": 7}}, "ground_state": {"method": "r²SCAN+rVV10", "program": "our DFT code", "energy_above_hull_meV_per_atom": 59, "magnetic_order_without_4f_moments": "none"}, "notes_on_the_results": {"notes": ["Part of Pb 6p lies far down, among the s bands, which pull its lower mark down to −14.0 eV, and can pull its centre too, which comes out at −4.39 eV, so neither is given as a value.", "Part of Sm 5d lies far down, among the s bands, which pull its lower mark down to −14.0 eV, and can pull its centre too, which comes out at −3.80 eV, so neither is given as a value.", "The remaining notes are on the crystal's structure and ground state.", "The ground state's band edges weren't searched for again with spin–orbit coupling, so its gap with that may be too wide."]}, "run_times": {"this_property": ["Our DFT code, r²SCAN+rVV10 single point with density of states (18 atoms, 75 k-points, 500-point k-mesh for the density of states): 24 s on 16 vCPUs (Intel Xeon)."]}}